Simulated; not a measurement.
{"title": "Dissociative adsorption, on bare monoclinic HfO₂(-111): AlMe₂Cl monomer dissociates at its bond to Me", "sort": "dissociative adsorption", "process": "Steps of this sort occur in chemical vapour and atomic layer deposition. These molecules and this surface are one of many combinations that were calculated for comparison, and need not be a working process.", "equation": "AlMe₂Cl → AlMeCl* + Me*", "notation": "A star marks what is bound to the surface. Me is methyl. AlMe₂Cl arrives as a monomer. Such compounds can form dimers or chains, and the energies leave out what it takes to part those.", "surface": "bare monoclinic HfO₂(-111)", "molecules": ["AlMe₂Cl, chlorodimethylaluminium (DMAC)"], "series": [{"series": "on several surfaces: AlMe₂Cl monomer dissociates at its bond to Me", "what_changes": "the surface", "here": "bare monoclinic HfO₂(-111)"}, {"series": "on bare monoclinic HfO₂(-111): a precursor of Al dissociates at its bond to Me", "what_changes": "the rest of the precursor", "here": "AlMe₂Cl monomer"}], "method": {"slab": "The slab was cut from the bulk crystal, with 3 trilayers, of which the lowest is held. Its back is bare and relaxed. The cell has r²SCAN+rVV10's own lattice constants. For this record DFT relaxed all but the 36 held atoms of the slab's 108 (Hf₃₆O₇₂), in a periodic cell of 11.87 by 12.09 Å at 114° (1.31 nm²) that is 25 Å high. Any DFT that went into making the slab beforehand, as for its lattice constants, was done in our DFT code, another plane-wave PAW code.", "dft": "Plane-wave PAW DFT in VASP 6.6.1, with a cutoff of 500 eV, the Γ point alone, Gaussian smearing of 0.01 eV and a dipole correction. Each gas is one molecule in a box, at the same cutoff. The PAW datasets are VASP's Al, C_GW_new, Cl_h, H_GW, Hf_sv_GW and O_GW_new, whose projectors are applied in real space on slabs. Structures were converged on r²SCAN+rVV10's own forces, to 0.03 eV/Å unless a doubt says otherwise, by our optimiser, in which a learned potential only chooses the next point. Each energy is then a single point from a fresh start, with its total moment held at a whole number. Where a closed shell on a slab had orbitals that polarise easily, or a narrow gap, a start with opposed moments was tried too, and a triplet if that won, if the gap was narrow or, in r²SCAN+rVV10, if one atom had filled and empty levels close together. A molecule with a small gap was tried at other total moments. Other methods began from r²SCAN+rVV10's moments, and on a slab kept an open shell's total. The lowest state is given, and that search can miss a lower one. The values in HSE06-D3(BJ), rev-vdW-DF2 and RPBE are such single points on r²SCAN+rVV10's structures, and not those methods' own minima or saddles. RPBE has no dispersion term, so can put a state that dispersion binds, as it does a large adsorbed molecule, far too high. Short launches in RPBE start each run, seed its spins, and print the charges of r²SCAN+rVV10's orbitals, which they then hold still. Their energies and forces, of which VASP can warn, aren't used.", "search": "Paths were searched with the potential PET-MAD (PET-MAD-S 1.6, learned from r²SCAN without spin), with D3(BJ) added. From 16 choices of reacting atoms it relaxed 224 poses with the bonds half made, tried to climb from 32 of them to saddles, and drove the bonds from 20 other starts, and found 23 paths, repeats included. The choices were of these sorts: with the molecule's Al brought to an O atom bonded to two Hf, and its C to a Hf atom bonded to six O, across the bond between those; with the molecule's Al brought to an O atom bonded to two Hf, and its C to a Hf atom bonded to six O; with the molecule's Al brought to an O atom bonded to three Hf, and its C to a Hf atom bonded to six O, across the bond between those; with the molecule's Al brought to an O atom bonded to three Hf, and its C to a Hf atom bonded to six O; with the molecule's Al brought to an O atom bonded to four Hf, and its C to a Hf atom bonded to six O; with the molecule's Al brought to an O atom bonded to four Hf, and its C to a Hf atom bonded to six O, across the bond between those. A second learned potential made 181 further searches for saddles and relaxed 200 poses of the adsorbed gas. 6 of the lowest paths were then tried in DFT. The record gives one that runs downhill from the gas if there is one, and otherwise the lowest, preferring those without side reactions. Each saddle has a negative curvature in DFT, and was followed down on both sides. A lower path, or another reaction altogether, may exist. Any barrier between the gas and the path's start wasn't searched for in DFT.", "zero_point_terms": "They are harmonic, from the vibrations of 20 atoms at and around the reacting bonds, with all the others held. Each is for r²SCAN+rVV10's own states, and needn't suit a method whose value is between others. DFT's are from central differences of 0.03 Å, which soften the turning of an X–H, so that a free H₂'s or HF's reads up to about 200i cm⁻¹. "}, "known_errors": ["This sort of step missed our check against measurements. Against 2 measured activation energies of water's and methanol's sticking on Si(001), with zero-point terms added, r²SCAN+rVV10 was off by 0.45 eV on average (123% of their mean size), and too low in each. On the same structures the error was 0.27 eV (74%) in HSE06-D3(BJ), 0.33 eV (92%) in rev-vdW-DF2, 0.15 eV (40%) in RPBE. An apparent activation energy of sticking is only a rough measure of the saddle's energy from the gas. No precursor was checked. These checks, and any counts of repeated searches, are from calculations in our DFT code, another code. On our DFT code's structures for 81 cases, VASP's barriers and energies differed from that code's by a mean 0.016 eV in r²SCAN+rVV10 (1.4% of their mean size), by 0.009 eV or less in HSE06-D3(BJ) and RPBE (under 1%), and by 0.031 eV in rev-vdW-DF2 (3%). In the 38 quickest of 64 cases that were repeated whole, r²SCAN+rVV10's values differed by a median 0.013 eV (1%). But three of those searches ended with another path or site, and had values up to fourfold, or 1.5 eV, apart.", "In 97 random steps of this kind, searched with one potential, a second search with twice the tries found a path more than 0.1 eV lower, or one with no barrier, in 16, where barriers averaged 0.9 eV. Three slower ones hadn't ended, and neither search can find a mechanism that wasn't among its routes.", "In our DFT code, a finer k-mesh moved barriers and reaction energies by under 0.01 eV on average (under 1%), and by 0.17 eV at most.", "Energies are electronic ones, extrapolated to no smearing, with no zero-point, thermal or entropy terms and no spin–orbit coupling. They hold for this slab and coverage, and the slab's size wasn't varied for this case."], "doubts": ["Some of these results are doubtful; see the notes after them."], "reacting_bonds": {"site_and_mechanism": "with the molecule's Al brought to an O atom bonded to two Hf, and its C to a Hf atom bonded to six O", "bonds_to_form": ["Al109–O107", "C110–Hf92"], "bonds_to_break": ["Al109–C110"]}, "outcome": "One saddle was found on the path.", "values": [{"quantity": "barrier", "definition": "The energy of the saddle less that of the adsorbed complex. The path itself starts 0.64 eV above the latter, and no barrier between those two was calculated.", "eV": {"r²SCAN+rVV10": 0.74, "HSE06-D3(BJ)": 0.74, "rev-vdW-DF2": 0.7, "RPBE": 0.87}, "agreement": "The slab's 3 methods with dispersion span 0.04 eV, or 5% of r²SCAN+rVV10's value.", "zero_point_term_to_add_eV": {"r²SCAN+rVV10": -0.04}}, {"quantity": "saddle's energy from the gas", "definition": "The energy of the saddle less that of the reactants apart. It's negative where the saddle lies below the gas's level.", "eV": {"r²SCAN+rVV10": -2.23, "HSE06-D3(BJ)": -2.32, "rev-vdW-DF2": -1.88, "RPBE": -0.46}, "agreement": "The slab's 3 methods with dispersion agree on the sign, and span 0.44 eV, or 20% of r²SCAN+rVV10's value. RPBE, without dispersion, has the same sign as r²SCAN+rVV10.", "zero_point_term_to_add_eV": {"r²SCAN+rVV10": 0.03}}, {"quantity": "reverse barrier", "definition": "The energy of the saddle less that of the path's end.", "eV": {"r²SCAN+rVV10": 0.12, "HSE06-D3(BJ)": 0.16, "rev-vdW-DF2": 0.1, "RPBE": 0.19}, "agreement": "The slab's 3 methods with dispersion span 0.06 eV, or 50% of r²SCAN+rVV10's value.", "zero_point_term_to_add_eV": {"r²SCAN+rVV10": -0.02}}, {"quantity": "adsorption energy", "definition": "The energy of the adsorbed complex less that of the reactants apart. It's negative where the gas binds, before it reacts. Only places near the reacting sites were searched.", "eV": {"r²SCAN+rVV10": -2.98, "HSE06-D3(BJ)": -3.06, "rev-vdW-DF2": -2.58, "RPBE": -1.33}, "agreement": "The slab's 3 methods with dispersion agree on the sign, and span 0.48 eV, or 16% of r²SCAN+rVV10's value. RPBE, without dispersion, has the same sign as r²SCAN+rVV10.", "zero_point_term_to_add_eV": {"r²SCAN+rVV10": 0.06}}, {"quantity": "reaction energy", "definition": "The energy of the path's end less that of the reactants apart. It's negative where the step releases energy. The product is the minimum in which this path ends, and may not be the lowest.", "eV": {"r²SCAN+rVV10": -2.36, "HSE06-D3(BJ)": -2.48, "rev-vdW-DF2": -1.98, "RPBE": -0.66}, "agreement": "The slab's 3 methods with dispersion agree on the sign, and span 0.50 eV, or 21% of r²SCAN+rVV10's value. RPBE, without dispersion, has the same sign as r²SCAN+rVV10.", "zero_point_term_to_add_eV": {"r²SCAN+rVV10": 0.05}}, {"quantity": "reaction energy to the lowest product found", "definition": "The same equation's energy, to the lowest product of a separate search over sites and conformers, which a learned potential proposed and DFT relaxed. No path to that product was calculated. This case's series take this value. Its route or site, before it relaxed: with the molecule's Al brought to an O atom bonded to two Hf, and its C to a Hf atom bonded to six O, across the bond between those. In it Hf97 is bonded to O94, O103, O73, C114, O76, O107 and O100; O107 is bonded to Al109, Hf83 and Hf97; Al109 is bonded to O107, O104, C110 and Cl118; C114 is bonded to H115, H117, H116 and Hf97.", "eV": {"r²SCAN+rVV10": -2.57, "HSE06-D3(BJ)": -2.68, "rev-vdW-DF2": -2.18, "RPBE": -0.89}, "agreement": "The slab's 3 methods with dispersion agree on the sign, and span 0.50 eV, or 19% of r²SCAN+rVV10's value. RPBE, without dispersion, has the same sign as r²SCAN+rVV10."}], "rate_constants": {"about": "log₁₀ of rates in s⁻¹ over one saddle at one site, by harmonic transition-state theory. Each takes its method's energies, and r²SCAN+rVV10's quantum vibrations of the atoms that the zero-point terms cover, with those under 50 cm⁻¹ raised to that. The spread is that of the methods with dispersion. It isn't the whole error, since tunnelling, other paths, anharmonic motion and the other atoms' entropy are left out. None is given where a barrier is too low for the theory, or from a molecule that the method binds by under 3kT. They haven't been checked against measurements, and aren't rates of growth or etching.", "tables": [{"of": "From the adsorbed complex over the saddle. The molecule can desorb instead, so this doesn't rank gases by how readily they react.", "rates": [{"celsius": 100, "log10_per_second": {"r²SCAN+rVV10": 3.0, "HSE06-D3(BJ)": 3.0, "rev-vdW-DF2": 3.6, "RPBE": 1.3}, "spread_in_decades": 0.6}, {"celsius": 200, "log10_per_second": {"r²SCAN+rVV10": 5.1, "HSE06-D3(BJ)": 5.1, "rev-vdW-DF2": 5.5, "RPBE": 3.7}, "spread_in_decades": 0.4}, {"celsius": 300, "log10_per_second": {"r²SCAN+rVV10": 6.4, "HSE06-D3(BJ)": 6.4, "rev-vdW-DF2": 6.8, "RPBE": 5.3}, "spread_in_decades": 0.4}, {"celsius": 400, "log10_per_second": {"r²SCAN+rVV10": 7.4, "HSE06-D3(BJ)": 7.4, "rev-vdW-DF2": 7.7, "RPBE": 6.4}, "spread_in_decades": 0.3}]}, {"of": "Backwards from the path's end over the saddle.", "rates": [{"celsius": 100, "log10_per_second": {"r²SCAN+rVV10": 11.1, "HSE06-D3(BJ)": 10.7, "rev-vdW-DF2": 11.4, "RPBE": 10.1}, "spread_in_decades": 0.7}, {"celsius": 200, "log10_per_second": {"r²SCAN+rVV10": 11.4, "HSE06-D3(BJ)": 11.1, "rev-vdW-DF2": 11.7, "RPBE": 10.7}, "spread_in_decades": 0.6}, {"celsius": 300, "log10_per_second": {"r²SCAN+rVV10": 11.6, "HSE06-D3(BJ)": 11.4, "rev-vdW-DF2": 11.9, "RPBE": 11.0}, "spread_in_decades": 0.5}, {"celsius": 400, "log10_per_second": {"r²SCAN+rVV10": 11.8, "HSE06-D3(BJ)": 11.6, "rev-vdW-DF2": 12.0, "RPBE": 11.3}, "spread_in_decades": 0.4}]}]}, "notes": ["HSE06-D3(BJ)'s exact exchange is on VASP's coarser grid (PRECFOCK = Fast). "], "states": {"about": "All of these are r²SCAN+rVV10's, unless a key names another method. An atom's number is its place in the cell, and a bonded neighbour is any atom within about 1.3 times the sum of the covalent radii, which at a saddle can be a mere contact. Energies count from the surface before the step, with any arriving gas far away. An imaginary wavenumber is from DFT's curvature along a direction that the optimiser's model gave, so its size is roughly a lower limit. A slab's gap and edges are those of the whole thin slab at its k-points, surface states and underside included, so they aren't the material's own. Where a molecule has no bound empty level, its LUMO is a state of its box. The dipole is the whole cell's, and is positive where its positive end is on top. Bader's charges are from VASP's smooth valence density, in basins that critic2 found, and in tests lay up to 0.23 e from those of our DFT code (about 6% of Si's, and 10% of H's). ", "in_order": [{"state": "the surface before the step", "is": "a minimum", "bonded_neighbours_Å": {"Hf92": "O71 2.00, O104 2.07, O85 2.10, O95 2.15, O80 2.23, O102 2.23", "O107": "Hf97 1.97, Hf83 1.97"}, "bader_charges_e": {"Hf92": 2.63, "O107": -1.21}, "gap_eV": {"r²SCAN+rVV10": 4.52, "HSE06-D3(BJ)": 5.62}, "band_edges_from_the_vacuum_eV": {"r²SCAN+rVV10": {"highest_filled": -6.86, "lowest_empty": -2.34}, "HSE06-D3(BJ)": {"highest_filled": -7.55, "lowest_empty": -1.94}}, "dipole_e_Å": -0.01}, {"state": "the arriving gas", "is": "a molecule of AlC₂H₆Cl", "lengths_Å": {"Al109–C110": 1.94}, "bonded_neighbours_Å": {"Al109": "C114 1.94, C110 1.94, Cl118 2.11", "C110": "H113 1.09, H112 1.09, H111 1.10, Al109 1.94"}, "bader_charges_e": {"Al109": 2.27, "C110": -0.69}, "homo_lumo_gap_eV": {"r²SCAN+rVV10": 5.8, "HSE06-D3(BJ)": 6.48}}, {"state": "the adsorbed complex", "is": "a minimum off the path, the lowest that was found with the gas whole, which may lie at another site", "energy_eV": -2.98, "lengths_Å": {"Al109–C110": 2.01, "Al109–O107": 1.76, "Cl118–Hf89": 2.69}, "bonded_neighbours_Å": {"Hf89": "O94 2.08, O80 2.12, O78 2.12, O87 2.13, O102 2.15, O68 2.19, Cl118 2.69", "O107": "Al109 1.76, Hf83 2.06, Hf97 2.13", "Al109": "O107 1.76, C114 1.94, C110 2.01, Cl118 2.30", "C110": "H111 1.09, H112 1.10, H113 1.10, Al109 2.01, Hf97 2.78", "Cl118": "Al109 2.30, Hf89 2.69"}, "bader_charges_e": {"Hf89": 2.63, "O107": -1.45, "Al109": 2.35, "C110": -0.67, "Cl118": -0.79, "sum over the atoms from the gas": 0.1}, "gap_eV": {"r²SCAN+rVV10": 4.41, "HSE06-D3(BJ)": 5.42}, "dipole_e_Å": -0.08, "other_bonds_since_the_reactants": "Hf89–Cl118 and Hf97–C110 formed"}, {"state": "the path's start", "is": "a minimum", "energy_eV": -2.33, "lengths_Å": {"Al109–O107": 1.9, "C110–Hf92": 2.45, "Al109–C110": 2.16}, "other_bonds_since_the_reactants": "Hf89–Cl118, Hf92–H112 and O104–Al109 formed, and Al109–Cl118 parted"}, {"state": "the saddle", "is": "a saddle", "energy_eV": -2.23, "lengths_Å": {"Al109–O107": 1.85, "C110–Hf92": 2.31, "Al109–C110": 2.65}, "angles_deg": {"C110–Al109–O107": 151, "Al109–C110–Hf92": 80}, "bonded_neighbours_Å": {"Hf92": "O85 2.10, O102 2.10, O95 2.17, O71 2.22, O80 2.27, O104 2.29, C110 2.31", "O107": "Al109 1.85, Hf97 2.11, Hf83 2.12", "Al109": "O107 1.85, O104 1.88, C114 1.94, Cl118 2.36", "C110": "H111 1.09, H113 1.10, H112 1.11, Hf92 2.31"}, "bader_charges_e": {"Hf92": 2.61, "O107": -1.43, "Al109": 2.38, "C110": -0.55, "sum over the atoms from the gas": 0.27}, "gap_eV": {"r²SCAN+rVV10": 3.65, "HSE06-D3(BJ)": 4.59}, "dipole_e_Å": -0.22, "other_bonds_since_the_reactants": "Hf89–Cl118 and O104–Al109 formed"}, {"state": "the path's end", "is": "a minimum", "energy_eV": -2.36, "lengths_Å": {"Al109–O107": 1.78, "C110–Hf92": 2.25, "Al109–C110": 3.35}, "bonded_neighbours_Å": {"Hf92": "O102 2.10, O85 2.10, O95 2.19, O104 2.26, O71 2.30, O80 2.32, C110 2.25", "O107": "Al109 1.78, Hf97 2.08, Hf83 2.16", "Al109": "O107 1.78, O104 1.84, C114 1.93, Cl118 2.27", "C110": "H111 1.10, H112 1.10, H113 1.10, Hf92 2.25"}, "bader_charges_e": {"Hf92": 2.6, "O107": -1.44, "Al109": 2.39, "C110": -0.4, "sum over the atoms from the gas": 0.3}, "gap_eV": {"r²SCAN+rVV10": 3.28, "HSE06-D3(BJ)": 4.25}, "dipole_e_Å": -0.24, "other_bonds_since_the_reactants": "Hf89–Cl118 and O104–Al109 formed, and Hf98–O104 parted"}]}, "structures": {"about": "Positions in Å of the reacting groups and the atoms that hold them, with the vacuum along +z. The slab is periodic in its plane, so two bonded atoms may be printed a cell apart. The minima and saddles are r²SCAN+rVV10's.", "the path's start": "O71 5.15 10.21 11.67; O80 3.09 11.01 12.87; Hf83 2.09 9.04 13.13; O85 7.15 11.14 13.57; Hf89 2.66 13.04 13.43; Hf92 5.12 10.63 13.73; O95 6.30 8.83 13.89; Hf97 -0.51 10.82 13.86; O102 4.69 12.67 13.97; O104 3.71 8.97 14.44; O107 1.26 10.06 14.76; Al109 2.86 10.10 15.79; C110 4.88 10.76 16.17; H111 4.53 11.28 17.07; H112 5.66 11.46 15.84; H113 5.38 9.85 16.52; C114 2.44 9.21 17.47; H115 3.32 8.78 17.96; H116 1.71 8.41 17.32; H117 1.99 9.91 18.18; Cl118 2.34 12.61 15.94", "the saddle": "O71 5.14 10.21 11.65; O80 3.09 11.02 12.88; Hf83 2.07 9.06 13.13; O85 7.15 11.14 13.57; Hf89 2.66 13.03 13.41; Hf92 5.12 10.66 13.82; O95 6.27 8.82 13.84; Hf97 -0.56 10.81 13.85; O102 4.67 12.70 14.01; O104 3.63 9.07 14.52; O107 1.15 10.00 14.79; Al109 2.69 10.07 15.81; C110 5.24 10.72 16.13; H111 4.62 11.09 16.95; H112 6.03 11.49 16.07; H113 5.70 9.79 16.48; C114 2.53 9.25 17.55; H115 3.48 8.91 17.95; H116 1.86 8.38 17.50; H117 2.09 9.94 18.28; Cl118 2.42 12.41 15.97", "the path's end": "O71 5.14 10.22 11.64; O80 3.06 11.02 12.87; Hf83 2.07 9.09 13.16; O85 7.13 11.13 13.53; Hf89 2.64 13.02 13.41; Hf92 5.12 10.67 13.89; O95 6.21 8.78 13.78; Hf97 -0.62 10.81 13.82; O102 4.64 12.71 14.06; O104 3.54 9.26 14.67; O107 0.99 9.95 14.82; Al109 2.40 10.02 15.90; C110 5.68 10.70 16.07; H111 4.88 10.82 16.81; H112 6.34 11.56 16.23; H113 6.23 9.80 16.37; C114 2.35 9.22 17.65; H115 3.36 9.09 18.07; H116 1.89 8.22 17.62; H117 1.78 9.82 18.36; Cl118 2.49 12.29 16.03"}, "notes_on_the_results": {"doubts": ["The path's start lies 0.64 eV above the adsorbed complex. No path up to it was converged, so a higher saddle may lie there. Or a much easier way may start from that complex.", "By the path's start, Hf89–Cl118 and O104–Al109 formed, and Al109–Cl118 parted too. The equation doesn't show that, and the energies include it."]}, "run_times": ["search for the step's paths with the learned potential PET-MAD and D3(BJ) (118 atoms): 4,873 s on 16 vCPUs (AMD EPYC).", "first guesses at the step's saddles with the learned potential PET-MAD and D3(BJ) (118 atoms): 661 s on 16 vCPUs (AMD EPYC).", "searches for saddles and their ends with a learned potential, and not DFT, 3 runs (118 atoms): 15 to 226 s each on one shared H100.", "turning groups about their bonds, with no energies: 3 s on 4 vCPUs (AMD EPYC).", "relaxations with a learned potential, and not DFT, 2 runs (118 atoms): 34 to 58 s each on one shared H100.", "checks of the proposed structures with the learned potential PET-MAD and D3(BJ), 2 runs (118 atoms): 29 to 503 s each on 8 vCPUs (AMD EPYC).", "r²SCAN+rVV10 relaxation in VASP, with the learned potential PET-MAD choosing the steps, 9 runs (108 to 118 atoms): 573 to 1,943 s each on 32 vCPUs (AMD EPYC, Intel Xeon).", "r²SCAN+rVV10 single point in VASP, after a rough start in RPBE, 12 runs (108 to 118 atoms): 368 to 674 s each on 32 vCPUs (AMD EPYC, Intel Xeon).", "r²SCAN+rVV10 relaxation of a molecule in VASP, with the learned potential PET-MAD choosing the steps (10 atoms): 507 s on 8 vCPUs (AMD EPYC).", "r²SCAN+rVV10 single point of a molecule in VASP, after a rough start in RPBE (10 atoms): 121 s on 8 vCPUs (AMD EPYC).", "r²SCAN+rVV10 search for saddles and their ends in VASP, with the learned potential PET-MAD choosing the steps (118 atoms): 10,549 s on 32 vCPUs (AMD EPYC).", "search for the lowest product with the learned potential PET-MAD and D3(BJ) (118 atoms): 512 s on 16 vCPUs (AMD EPYC).", "rev-vdW-DF2 single point in VASP, after a rough start in RPBE, 5 runs (108 to 118 atoms): 399 to 485 s each on 16 vCPUs (AMD EPYC, Intel Xeon).", "RPBE single point in VASP, after a rough start in RPBE, 5 runs (108 to 118 atoms): 293 to 450 s each on 16 vCPUs (AMD EPYC, Intel Xeon).", "HSE06-D3(BJ) single point in VASP, after a rough start in RPBE, 5 runs (108 to 118 atoms): 1,500 to 3,821 s each on 32 vCPUs (AMD EPYC, Intel Xeon).", "rev-vdW-DF2 single point of a molecule in VASP, after a rough start in RPBE (10 atoms): 64 s on 8 vCPUs (AMD EPYC).", "RPBE single point of a molecule in VASP, after a rough start in RPBE (10 atoms): 69 s on 8 vCPUs (AMD EPYC).", "HSE06-D3(BJ) single point of a molecule in VASP, after a rough start in RPBE (10 atoms): 46 s on 8 vCPUs (AMD EPYC).", "r²SCAN+rVV10 force constants by finite differences in VASP, 4 runs (108 to 118 atoms): 9,019 to 14,413 s each on 32 vCPUs (AMD EPYC, Intel Xeon).", "r²SCAN+rVV10 force constants by finite differences in VASP (10 atoms): 2,296 s on 8 vCPUs (AMD EPYC)."]}